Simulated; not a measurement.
{"material": "amorphous Ta₃₃W₃₁Ba₁₉Ti₁₇ oxide", "nominal_atomic_percent": {"Ba": 5.78, "O": 69.56, "Ta": 10.05, "Ti": 5.18, "W": 9.44}, "how_its_cells_were_made": "The learned potential PET-MAD-S 1.6 cooled 6 melts of about 100 atoms (starting temperature 4100 to 4500 K) at 90 to 99 K/ps, with its pressure corrected to DFT's, to 45% of their starting temperature, and then to 300 K in a few ps. VASP, in r²SCAN+rVV10 without spin, then relaxed each glass's atoms and volume at 0 K. Springs kept the hot anions from pairing. So fast a quench leaves more disorder than a real glass has, and the composition may really crystallise or unmix.", "cell": "Number 1 of 6. One cell's values scatter about the glass's.", "atoms_in_the_cell": {"Ba": 6, "O": 68, "Ta": 10, "Ti": 5, "W": 9}, "structure": {"method": "A learned potential's quench, last relaxed in r²SCAN+rVV10 by our DFT code.", "cubic_cell_side_angstrom": 11.383, "positions_angstrom": {"Ba": [[9.01, 10.45, 1.73], [8.28, 5.68, 9.68], [3.36, 10.39, 7.14], [9.34, 11.28, 6.95], [0.8, 4.72, 10.23], [11.05, 3.86, 3.35]], "O": [[3.78, 1.0, 2.75], [3.74, 4.01, 4.38], [11.01, 7.71, 5.0], [3.68, 6.79, 9.08], [6.14, 8.49, 3.03], [3.95, 4.78, 1.82], [4.28, 0.27, 0.35], [8.04, 7.81, 1.07], [4.11, 6.69, 3.36], [10.45, 0.84, 0.17], [7.03, 0.92, 4.8], [7.92, 1.4, 0.47], [10.19, 4.15, 8.55], [2.61, 1.44, 7.25], [5.45, 2.7, 0.48], [10.59, 4.75, 5.77], [7.82, 2.98, 9.74], [3.04, 8.52, 5.19], [6.44, 5.74, 2.12], [7.21, 10.42, 8.45], [8.0, 2.11, 7.3], [5.57, 3.44, 8.1], [1.65, 0.13, 10.91], [4.6, 9.32, 9.62], [10.3, 8.86, 7.21], [10.74, 9.86, 9.73], [1.46, 3.84, 7.4], [2.1, 10.57, 1.92], [8.39, 6.76, 4.82], [3.37, 4.04, 9.66], [4.88, 10.16, 4.48], [2.74, 2.7, 0.39], [1.55, 2.81, 5.03], [11.22, 8.94, 0.9], [3.03, 6.05, 11.36], [5.16, 7.78, 0.35], [1.78, 11.38, 4.86], [6.83, 10.39, 11.37], [5.66, 7.78, 5.8], [9.05, 1.79, 2.78], [1.47, 1.69, 2.58], [1.18, 5.36, 1.89], [6.28, 3.2, 3.15], [9.9, 3.63, 0.07], [6.11, 6.19, 8.0], [1.55, 7.71, 3.18], [6.08, 1.05, 9.83], [9.72, 1.21, 9.27], [10.82, 2.09, 6.64], [5.54, 5.05, 10.45], [6.33, 0.47, 2.28], [4.12, 1.44, 5.04], [5.53, 0.81, 7.22], [8.57, 3.32, 4.91], [6.07, 5.31, 4.92], [1.75, 5.79, 5.12], [7.26, 8.07, 9.85], [1.34, 8.01, 7.13], [8.8, 9.57, 4.92], [11.2, 10.01, 3.32], [10.89, 6.91, 9.33], [8.03, 4.88, 7.01], [0.81, 2.19, 9.48], [1.87, 8.65, 9.71], [0.53, 0.11, 8.05], [3.79, 5.07, 6.92], [2.54, 8.14, 0.97], [8.17, 7.67, 7.09]], "Ta": [[0.15, 8.43, 8.66], [3.39, 7.92, 10.55], [2.64, 0.9, 0.97], [7.0, 6.31, 6.29], [4.21, 4.05, 0.04], [9.61, 3.74, 6.88], [5.29, 0.43, 3.87], [2.66, 6.39, 1.92], [4.62, 5.18, 8.63], [0.0, 0.24, 9.98]], "Ti": [[4.7, 8.21, 4.43], [2.56, 4.37, 5.83], [1.48, 7.55, 5.36], [5.1, 4.8, 3.51], [6.0, 0.96, 0.36]], "W": [[2.41, 1.45, 4.18], [6.45, 1.9, 8.23], [9.09, 2.2, 10.75], [6.45, 9.59, 9.8], [0.93, 9.23, 2.23], [9.36, 8.09, 5.66], [7.71, 2.29, 3.8], [6.43, 7.44, 1.62], [1.03, 2.08, 7.68]]}}, "density": {"method": "The volume that VASP's r²SCAN+rVV10 gave after the learned potential's quench.", "known_error": "It was 4% from the measured density (root mean square) in 45 oxide glasses and dense films.", "g_per_cm3": 6.32}, "thermal_conductivity": {"method": "Calculated by the harmonic theory of Allen and Feldman, in r²SCAN+rVV10 without spin, by our plane-wave PAW DFT code. That relaxed the cell's atoms again at its volume, to 0.003 eV/Å, and found its force constants by perturbation theory, at 500 eV and Γ. They were interpolated to 4×4×4 wavevectors, with the long-ranged forces of the Born charges. A mode's diffusivity sums its couplings to the others by the heat flux, and we gave that sum's delta function a Gaussian's standard deviation of 1 meV, which is four spacings of the lower half of the modes. The modes have Bose–Einstein statistics, and the structure is frozen at every temperature. Anharmonicity, the long free paths of sound waves, any electrons' heat and a film's interfaces are left out.", "known_error": "It usually reads low, and it failed its check on films. For about 55 bulk oxide glasses at room temperature, it gave a median 0.8 of the measured value, and 0.65 to 1.1 for eight in ten. About a quarter of those were measured as diffusivities, which we multiplied by our own heat capacities. For 19 oxide and nitride films the median was 0.8 too, but that range was 0.5 to 1.6, and it predicted the changes between one laboratory's films no better than assuming none. In–Zn and In–Ga–Zn oxides read 0.45 to 0.75, and no oxide of Hf or Zr could be checked. Other temperatures are nearly unchecked, and the cold values can be much lower still, as Si₃N₄'s was at 100 K.", "cautions": ["Some of these results are doubtful; see the notes after them."], "at_300_k_w_per_m_k": 0.536, "along_x_y_and_z_at_300_k_w_per_m_k": [0.527, 0.546, 0.535], "by_temperature_w_per_m_k": {"100 K": 0.303, "150 K": 0.392, "200 K": 0.455, "250 K": 0.501, "300 K": 0.536, "400 K": 0.583, "500 K": 0.611, "600 K": 0.629}, "notes_on_the_results": {"cautions": ["In this cell, some interpolated modes away from Γ are imaginary, and are left out."]}}, "dielectric_response": {"method": "Perturbation theory in r²SCAN+rVV10 by our DFT code, on a shifted 2×2×2 mesh, with the ions' part from the harmonic modes at Γ. One soft mode can dominate that part in a cell.", "known_error": "These weren't themselves checked against measurements. In 356 oxide cells both constants were a median 2% above those of a method in VASP, whose static constant erred by about 25% against measured oxides. That one was 1.6 to 1.8 times too high for five of nine films with much La or Zr, and only 0.4 to 0.6 of the four highest measured constants, those of Nb₂O₅, SrTa₂O₆, LaLuO₃ and a bismuth borate.", "electronic_dielectric_constant": 3.88, "static_dielectric_constant": 16.6, "mean_born_charges_e": {"Ba": 2.95, "O": -2.17, "Ta": 6.01, "Ti": 5.37, "W": 4.77}}, "run_times": ["r²SCAN+rVV10 relaxation, perturbation theory with a field and Allen–Feldman sums in our DFT code (98 atoms): 626 s on 16 vCPUs (AMD EPYC)."]}